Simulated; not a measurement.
{"formula": "MnOs2O8", "space_group": "P-1", "property": "magnetic ground state among collinear orders", "method": {"name": "r²SCAN+rVV10", "program": "dft", "known_error": "On insulators without a U in our tests, it told rightly whether a magnet has a net moment or is an antiferromagnet in 124 of 135, missed measured ordered moments by 0.4 μB on average, and gave an order to 9 of 22 that really have none. Its competing phases and elements may have used any of our builds. Put on one zero, their energies agreed within 0.13 meV per atom in nine of ten, but about one magnetic run in fifty ended in another state."}, "notes": ["The moments are spins alone, and a site's is that within a sphere whose radius is about 0.4 of its atom's shortest bond.", "A label such as O3 counts that element's sites, in the structure's order.", "The values with spin–orbit coupling rest on a further run, with no atom moved and the spins started along c. All the others leave it out.", "The crystal's structure is within 0.1 Å of space group C2/m.", "Without a U, the gap in r²SCAN+rVV10 of a compound with moments on an open d shell can be several times too narrow."], "caution": "Some of these results are doubtful; see the notes after them.", "values": {"magnetic_order": "antiferromagnetic", "kind_of_order_is_decided_in_this_method": false, "net_moment_μB_per_formula_unit": 0.0, "site_moments_μB": {"Mn": [3.55, -3.55], "Os": [0.22, -0.22], "O3": [0.14, -0.14], "O1": [0.05, -0.05]}, "with_spin_orbit": {"sizes_of_spin_moments_μB": {"Mn": 3.54, "Os": 0.21}}, "without_it_on_the_same_k_points": {"sizes_of_spin_moments_μB": {"Mn": 3.55, "Os": 0.22}}, "list_of_orders": [{"order": "the ground state's order (spins opposed in none of the Mn–Mn pairs at 5.21 Å and half at 5.38 Å)", "energy_meV_per_magnetic_atom": -49}, {"order": "spins opposed in all of the Mn–Mn pairs at 5.21 Å and half at 5.38 Å", "energy_meV_per_magnetic_atom": -44}, {"order": "spins opposed in all of the Mn–Mn pairs at 5.21 Å and none at 5.38 Å", "energy_meV_per_magnetic_atom": -28}, {"order": "spins opposed in all of the Mn–Mn pairs at 5.21 Å and all at 5.38 Å", "energy_meV_per_magnetic_atom": -8.8}, {"order": "parallel spins", "energy_meV_per_magnetic_atom": 0}]}, "structure": {"cell": {"a": 5.27, "b": 5.331, "c": 5.371, "alpha": 68.13, "beta": 85, "gamma": 84.95}, "sites": [["Mn", "1a", 0, 0, 0], ["Os", "2i", 0.2958, 0.6433, 0.6379], ["O", "2i", 0.1579, 0.3608, 0.8784], ["O", "2i", 0.1633, 0.8897, 0.3571], ["O", "2i", 0.2978, 0.8443, 0.8433], ["O", "2i", 0.36, 0.4027, 0.3995]], "relaxed_in": "r²SCAN+rVV10", "starting_structure": "a calculated one from the Open Quantum Materials Database"}, "ground_state": {"method": "r²SCAN+rVV10", "program": "dft", "energy_above_hull_meV_per_atom": 147}, "notes_on_the_results": {"notes": ["By their coarse meshes of k-points, the list's energies can be several meV off.", "The crystal's relaxation began in space group P-3 with 11 atoms in the primitive cell, and didn't keep that symmetry.", "The magnetic order is undecided, since the states that were compared may fill their orbitals differently. The values are for the one that ends lowest. Spins are parallel out to 5.33 Å, and opposed in all of the Mn–Mn pairs at 5.37 Å and in all at 6.00 Å. The spins form alternating (001) layers, 5.0 Å apart. The pairs that O bridges at over 140° are Mn–O–Os at 3.66 Å (151 to 154°), half opposed.", "This is the lowest state found from 26 collinear starts. The list's distances and energies, per Mn, are from rougher runs with fewer k-points, on one structure close to the final one. With the two compared states relaxed and with the full k-points, this state lies 66 meV per Mn below parallel spins.", "The starting structure's symmetry leaves electrons in a partly filled degenerate level, so strains that split it were tried too, and led to this state. Parallel spins weren't found with it split alike, so the difference between the two isn't a coupling of spins alone."]}}